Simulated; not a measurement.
{"formula": "Ba3Mg7Ge4", "space_group": "C2/m", "property": "relaxed structure and formation energy", "method": {"name": "r²SCAN", "program": "dft", "known_error": "On alloys and other crystals with few anions or none in our tests, it missed measured formation enthalpies by 0.05 eV per atom and volumes by 1.5% on average. Its competing phases and elements may have used any of our builds. Put on one zero, their energies agreed within 0.13 meV per atom in nine of ten, but about one magnetic run in fifty ended in another state."}, "notes": ["A learned potential took the relaxation's first steps, and DFT finished it. No distortion of lower symmetry was looked for, except any that an order of spins or orbitals brings, so the crystal may be unstable against one.", "The hull is built from a list of measured and predicted phases of these elements, in the same method. Most of those were relaxed by a learned potential and then loosely by DFT, which in a few left the potential's cell as it was.", "The states at the Fermi level are averaged over about 0.1 eV.", "A label such as Ba1 counts that element's sites, in the structure's order.", "The formation energy is relative to bcc Ba, hcp Mg and diamond Ge.", "Our list of phases has no other structure of this formula, so none was compared."], "structure": {"cell": {"a": 17.831, "b": 4.634, "c": 10.808, "beta": 125.04}, "sites": [["Ba", "2a", 0, 0, 0], ["Ba", "4i", 0.3036, 0, 0.2987], ["Mg", "2c", 0, 0, 0.5], ["Mg", "4i", 0.1652, 0, 0.4268], ["Mg", "4i", 0.3187, 0, 0.9809], ["Mg", "4i", 0.4934, 0, 0.7045], ["Ge", "4i", 0.1247, 0, 0.8431], ["Ge", "4i", 0.3443, 0, 0.7223]], "relaxed_in": "r²SCAN", "before_relaxation": {"source": "a calculated one from the Alexandria database", "space_group": "C2/m", "cell": {"a": 17.877, "b": 4.659, "c": 10.88, "beta": 125.1}, "sites": [["Ba", "2a", 0, 0, 0], ["Ba", "4i", 0.3052, 0, 0.3004], ["Mg", "2c", 0, 0, 0.5], ["Mg", "4i", 0.1642, 0, 0.4268], ["Mg", "4i", 0.3187, 0, 0.98], ["Mg", "4i", 0.4931, 0, 0.7059], ["Ge", "4i", 0.1235, 0, 0.8417], ["Ge", "4i", 0.3437, 0, 0.7238]]}}, "values": {"formation_energy_eV_per_atom": -0.419, "energy_above_hull_meV_per_atom": 74, "cohesive_energy_eV_per_atom": 2.82, "band_gap_eV": 0.0, "states_at_fermi_level_per_eV_per_atom": 0.32, "unenhanced_sommerfeld_coefficient_mJ_per_K2_per_mol_of_atoms": 0.76, "density_g_per_cm3": 3.96, "volume_Å3_per_atom": 26.11, "magnetic_order": "none", "dimensions_of_bonding": 3, "is_polar": false, "nearest_neighbours_Å": {"Mg–Ge": 2.77, "Ba–Ge": 3.41}, "neighbours": {"Ba1": "6 Ge (2 at 3.49 and 4 at 3.54 Å) and 10 Mg (2 at 3.79 and 8 at 3.89 Å)", "Ba2": "4 Ge (2 at 3.41 and 2 at 3.42 Å) and 10 Mg at 3.42 to 3.69 Å [1 more Ge at 4.05 Å]", "Mg1": "2 Ge at 3.04 Å, 6 Mg (4 at 3.25 and 2 at 3.46 Å) and 4 Ba at 3.69 Å", "Mg2": "3 Ge (2 at 2.77 and 1 at 2.95 Å), 5 Mg (2 at 3.28, 2 at 3.39 and 1 at 3.46 Å) and 4 Ba (1 at 3.46, 2 at 3.55 and 1 at 3.79 Å)", "Mg3": "4 Ge (2 at 2.79, 1 at 2.87 and 1 at 3.08 Å), 1 Mg at 3.12 Å and 5 Ba (2 at 3.42, 1 at 3.60 and 2 at 3.89 Å) [2 more Mg at 3.56 Å]", "Mg4": "3 Ge (1 at 2.77 and 2 at 3.01 Å), 5 Mg (1 at 3.12, 2 at 3.25 and 2 at 3.28 Å) and 4 Ba (1 at 3.64, 1 at 3.69 and 2 at 3.89 Å)", "Ge1": "6 Mg at 2.79 to 3.04 Å and 3 Ba (2 at 3.41 and 1 at 3.49 Å) [1 more Ba at 4.05 Å]", "Ge2": "5 Mg (3 at 2.77, 1 at 2.95 and 1 at 3.08 Å) and 4 Ba (2 at 3.42 and 2 at 3.54 Å) [1 more Ba at 4.20 Å]"}, "lowest_mixture_of_other_formulas": [{"formula": "BaMgGe", "space_group": "P4/nmm", "share_of_atoms": 0.49, "formation_energy_eV_per_atom": -0.643, "structure_is_from": "the Materials Project"}, {"formula": "Ba5Mg19Ge12", "space_group": "P-62m", "share_of_atoms": 0.367, "formation_energy_eV_per_atom": -0.485, "structure_is_by_analogy": true}, {"formula": "Mg", "share_of_atoms": 0.143}], "energy_above_that_mixture_meV_per_atom": 74}, "notes_on_the_results": {"notes": ["The relaxed crystal is itself among the listed phases, one from Alexandria.", "No moments survive from a start with parallel spins."]}, "run_times": {"relaxation_and_ground_state": ["The learned potential PET-MAD, first guess at the structure, which DFT may not use (14 atoms): 14 s on 4 vCPUs (AMD EPYC).", "r²SCAN single point, 2 runs (14 atoms): 18 s (96 k-points, light settings) and 25 s (36 k-points, spin-polarised) on 4 vCPUs (Intel Xeon).", "r²SCAN single point, 2 runs (14 atoms): 6 s (96 k-points, spin-polarised, light settings) and 33 s (288 k-points) on 16 vCPUs.", "r²SCAN relaxation (14 atoms, 120 k-points, 5 steps): 29 s on 16 vCPUs (Intel Xeon).", "r²SCAN single point with band energies (14 atoms, 135 k-points, bands at 178 k-points): 13 s on 16 vCPUs (AMD EPYC).", "Together these used 25 vCPU-minutes."]}}